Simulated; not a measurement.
{"material": "amorphous SiO₂/largely crystalline HfO₂ with an oxide layer of 75% Tc and 25% Ge", "family": "dipole layers between amorphous silica and largely crystalline hafnia", "design": {"dopant": "Ge", "codopant": "Tc", "share": 75}, "added_cations_1e14_per_cm2": {"Ge": 1.81, "Tc": 5.44}, "method": "Learned potentials made this structure. NEP89 quenched the two films, and PET-MAD relaxed them, and then, with every mass set to 25 u, melted the middle of the stack at 5000 K, held it at 3200 K for 4.5 ps, cooled it to 1400 K in 9 ps and then to 100 K, and relaxed it. r²SCAN at 500 eV (PAW, Γ point, dipole correction) then relaxed it for up to 12 steps, towards 0.12 eV/Å. Atoms tagged 0 stayed where the potentials put them, and those tagged 2 moved as one body. The undoped stacks' and crystalline oxides' values were calculated beforehand in the DFT code, with the same PAW files. A threshold shift is the vacuum step of a blank, which is the same stack with a layer of HfO₂, less this stack's. In trials with Tc alone, no chain of bonds joined the silica to the hafnia in 8 of 11 cells. The shift of such a cell is that of two separate faces with the oxide between them, and not of a bonded gate stack.", "check_against_measurements": "This method missed its check: for six elements, differences between mean shifts were 0.32 V off, where 0.25 was allowed and predicting no change gives 0.44. That supports a large change's direction, and not its size. The other quantities are unchecked. No measured shift was compared for Ge. No measured shift was compared for Tc.", "limits": "There is no silicon channel, gate metal or fixed charge, and the layer was put at the interface by hand. The potentials have no explicit long-range electrostatics. PET-MAD's energies favour large dipoles more than r²SCAN's do, so it probably exaggerates differences between layers. The slab's free faces can set its gap. The melt's height is fixed by an assumed volume for each oxide, which the added thickness mostly repeats.", "note": "This is one small glass. Its step scatters from glass to glass by 0.6 to 1.2 V, depending on the layer, so only the mean of many is a prediction. A state's shares are as the DFT code divides it among the atoms, and another division would give other shares.", "zero_of_the_shifts": "The blank only adds HfO₂ to HfO₂, which should shift nothing, yet its vacuum step lies 0.26 ± 0.05 V from that of the stack with no layer, for an unknown cause. So the zero of these shifts is unsure by about that much, and those from the blank were mostly more negative than the measured ones.", "r2SCAN": {"vacuum_step_hafnia_less_silica_eV": -2.197, "slab_gap_eV": 0.665, "highest_filled_state_shares": {"O": 0.96, "Si": 0.04, "Hf": 0.0, "Tc": 0.0, "Ge": 0.0}, "lowest_empty_state_shares": {"O": 0.45, "Si": 0.0, "Hf": 0.04, "Tc": 0.51, "Ge": 0.0}, "threshold_shift_V": 0.677, "largest_force_left_eV_per_angstrom": 0.237, "dopants": {"Ge": {"effective_coordination_number": 3.93, "oxygen_bond_angstrom": 1.761, "share_of_its_oxygens_on_Si": 0.0, "share_of_its_oxygens_on_Hf": 0.75}, "Tc": {"effective_coordination_number": 4.19, "oxygen_bond_angstrom": 1.747, "share_of_its_oxygens_on_Si": 0.0, "share_of_its_oxygens_on_Hf": 0.59}}, "Si_O_Si_bridges": 48, "oxygens_on_one_Si": 0, "O_O_bonds": 0}, "structure_from_the_learned_potentials": {"cell_angstrom": [10.5, 10.5, 32.0], "elements": "O Si O Si O O O Si O O Si Si O O Si Si O Si O Si O O O O O O Si O O Si Si O Si O O O O O O O O O Si O Si Si Si Si O O O O O O O O Si Si O O O O Si Si O O Si O O O O Si O O Hf O Hf O O O O O O O Hf Hf O Hf O O O O O O O O O O O Hf O Hf O O O Hf Hf O Hf O Hf O O O O Hf O O O O O Hf Hf Hf O Hf O Hf O O O O O Hf Hf O Hf Hf Hf O Hf O Hf O O O O O O Tc O O O Ge Tc O Ge O O O O O O O O O Tc O O O Tc O O O O Tc Tc", "tags": "100110101110011100010110001110011100100000011001011110001000101100111110121121111111111222122111222222212111222122212121222111112221211222211122111111111111111111111111111111111", "positions_angstrom": [[6.078, 1.276, 12.442], [8.084, 5.656, 6.749], [2.458, 1.23, 7.945], [0.636, 1.5, 12.049], [4.07, 6.025, 10.035], [4.621, 7.228, 5.654], [2.505, 3.093, 9.984], [8.967, 0.831, 7.333], [4.19, 7.066, 12.374], [5.816, 7.984, 10.515], [2.934, 3.342, 11.528], [7.81, 8.662, 6.95], [7.625, 8.585, 8.584], [8.51, 6.723, 10.858], [3.175, 6.293, 11.365], [6.563, 9.144, 9.678], [8.011, 5.58, 8.377], [2.859, 3.557, 5.916], [8.404, 7.239, 6.422], [8.52, 6.682, 12.562], [5.014, 1.647, 7.392], [8.613, 1.771, 16.956], [9.865, 2.541, 12.077], [6.356, 9.006, 6.318], [0.539, 3.223, 8.113], [4.599, 8.04, 8.117], [5.995, 2.541, 11.429], [9.309, 4.312, 10.216], [6.878, 6.871, 12.722], [5.016, 5.669, 6.068], [3.93, 6.607, 8.544], [7.206, 10.095, 10.813], [1.24, 7.383, 9.386], [2.636, 4.883, 11.951], [9.648, 1.973, 6.384], [4.716, 5.544, 7.646], [0.955, 0.893, 10.559], [10.43, 6.488, 9.101], [6.643, 5.344, 5.984], [5.637, 10.237, 8.907], [2.336, 6.854, 8.301], [2.965, 3.714, 7.527], [6.07, 1.26, 8.539], [7.312, 3.434, 11.744], [5.655, 7.734, 12.13], [10.417, 3.417, 6.595], [4.815, 8.59, 6.588], [9.568, 9.588, 12.514], [9.85, 0.458, 8.628], [9.667, 9.581, 10.899], [8.205, 10.25, 13.134], [2.0, 2.33, 12.42], [1.883, 7.165, 10.883], [3.967, 4.629, 5.321], [7.546, 1.38, 7.891], [0.984, 8.976, 9.193], [6.789, 10.341, 12.362], [3.644, 0.997, 6.803], [3.87, 9.921, 6.373], [9.304, 4.615, 6.364], [4.534, 3.175, 11.712], [1.226, 3.705, 5.612], [9.039, 5.815, 9.637], [8.906, 3.81, 11.704], [8.76, 9.914, 6.545], [3.258, 1.998, 5.556], [0.136, 10.214, 9.793], [5.726, 9.208, 12.834], [6.001, 2.189, 9.847], [9.117, 5.106, 12.682], [0.254, 0.17, 12.957], [2.073, 2.758, 8.48], [0.437, 1.902, 20.783], [3.231, 9.044, 24.857], [3.184, 6.385, 22.481], [4.793, 4.247, 19.612], [1.478, 7.93, 25.143], [8.487, 6.008, 19.508], [10.034, 9.534, 21.413], [2.212, 2.237, 15.317], [1.458, 3.647, 19.149], [8.74, 7.733, 22.851], [3.188, 7.74, 20.922], [1.433, 6.282, 18.168], [4.4, 10.31, 17.753], [2.848, 5.123, 18.723], [3.579, 10.202, 21.522], [10.229, 0.017, 26.246], [8.478, 4.115, 26.672], [4.976, 4.114, 26.679], [9.808, 4.662, 21.43], [8.48, 1.309, 26.621], [1.481, 9.369, 26.669], [5.005, 2.21, 23.019], [3.231, 2.731, 21.173], [1.492, 7.716, 22.972], [10.228, 9.044, 24.856], [8.477, 9.366, 26.671], [4.978, 6.557, 26.622], [3.23, 5.264, 26.248], [10.226, 1.267, 24.661], [3.231, 0.014, 26.248], [1.476, 6.558, 26.614], [8.575, 2.393, 22.998], [1.474, 1.31, 26.618], [10.13, 1.042, 22.485], [10.351, 6.47, 22.482], [0.334, 7.273, 20.653], [6.729, 0.015, 26.248], [3.231, 3.795, 24.857], [8.477, 2.679, 25.146], [8.463, 10.276, 23.357], [6.725, 3.796, 24.858], [3.23, 1.268, 24.666], [4.979, 9.365, 26.675], [1.339, 3.787, 21.342], [6.723, 6.518, 24.666], [5.008, 9.258, 19.254], [6.726, 9.046, 24.856], [1.379, 2.496, 23.019], [10.228, 6.517, 24.661], [8.477, 7.93, 25.145], [6.727, 5.264, 26.25], [10.172, 6.868, 18.711], [3.375, 1.285, 18.584], [4.977, 8.804, 21.169], [4.554, 4.729, 22.42], [1.641, 9.029, 21.287], [1.481, 4.116, 26.671], [3.23, 6.518, 24.664], [4.982, 1.308, 26.624], [6.852, 4.473, 21.394], [8.48, 6.556, 26.615], [1.526, 1.636, 19.035], [3.083, 1.286, 22.606], [10.23, 3.793, 24.856], [4.978, 7.928, 25.147], [1.48, 2.679, 25.144], [10.23, 5.264, 26.245], [9.518, 8.002, 12.86], [6.898, 1.315, 22.588], [2.634, 5.29, 20.7], [4.978, 2.677, 25.148], [6.727, 1.27, 24.664], [8.272, 3.089, 19.418], [2.708, 9.345, 17.121], [8.54, 6.553, 14.501], [5.331, 8.792, 16.482], [7.261, 8.37, 20.717], [5.118, 3.618, 21.172], [3.853, 6.717, 15.278], [8.261, 0.607, 21.069], [4.438, 3.564, 14.536], [8.311, 4.58, 20.432], [8.24, 9.334, 21.77], [3.486, 3.894, 17.136], [1.129, 9.662, 17.764], [0.61, 5.412, 14.88], [6.351, 6.207, 16.185], [6.376, 0.977, 18.275], [4.678, 1.304, 16.153], [4.777, 7.62, 22.901], [8.905, 3.806, 15.185], [1.422, 10.498, 22.703], [1.417, 5.187, 22.837], [1.483, 9.982, 19.526], [4.951, 7.077, 16.487], [6.543, 3.482, 17.163], [6.266, 9.954, 22.253], [5.982, 2.119, 20.805], [9.499, 5.37, 15.356], [10.276, 8.59, 17.759], [4.294, 6.521, 18.033], [9.439, 5.781, 17.07], [0.652, 0.834, 17.478], [3.727, 2.743, 15.807], [7.426, 2.315, 17.982]]}, "structure_after_r2SCAN": {"cell_angstrom": [10.5, 10.5, 32.0], "elements": "O Si O Si O O O Si O O Si Si O O Si Si O Si O Si O O O O O O Si O O Si Si O Si O O O O O O O O O Si O Si Si Si Si O O O O O O O O Si Si O O O O Si Si O O Si O O O O Si O O Hf O Hf O O O O O O O Hf Hf O Hf O O O O O O O O O O O Hf O Hf O O O Hf Hf O Hf O Hf O O O O Hf O O O O O Hf Hf Hf O Hf O Hf O O O O O Hf Hf O Hf Hf Hf O Hf O Hf O O O O O O Tc O O O Ge Tc O Ge O O O O O O O O O Tc O O O Tc O O O O Tc Tc", "tags": "100110101110011100010110001110011100100000011001011110001000101100111110121121111111111222122111222222212111222122212121222111112221211222211122111111111111111111111111111111111", "positions_angstrom": [[6.093, 1.281, 12.434], [8.084, 5.656, 6.749], [2.458, 1.23, 7.945], [0.563, 1.518, 12.091], [4.065, 6.016, 10.036], [4.621, 7.228, 5.654], [2.485, 3.065, 9.999], [8.967, 0.831, 7.333], [4.188, 7.036, 12.386], [5.814, 7.974, 10.519], [2.898, 3.321, 11.546], [7.81, 8.662, 6.95], [7.625, 8.585, 8.584], [8.468, 6.78, 10.756], [3.167, 6.276, 11.36], [6.554, 9.136, 9.67], [8.011, 5.58, 8.377], [2.859, 3.557, 5.916], [8.404, 7.239, 6.422], [8.472, 6.722, 12.38], [5.014, 1.647, 7.392], [7.512, 1.536, 17.309], [9.808, 2.59, 12.161], [6.356, 9.006, 6.318], [0.539, 3.223, 8.113], [4.599, 8.04, 8.117], [5.965, 2.549, 11.432], [9.31, 4.359, 10.297], [6.889, 6.912, 12.751], [5.016, 5.669, 6.068], [3.93, 6.607, 8.544], [7.215, 10.068, 10.816], [1.246, 7.385, 9.382], [2.613, 4.874, 11.948], [9.648, 1.973, 6.384], [4.716, 5.544, 7.646], [0.859, 0.905, 10.602], [10.43, 6.488, 9.101], [6.643, 5.344, 5.984], [5.637, 10.237, 8.907], [2.336, 6.854, 8.301], [2.965, 3.714, 7.527], [6.07, 1.26, 8.539], [7.261, 3.479, 11.748], [5.634, 7.739, 12.129], [10.417, 3.417, 6.595], [4.815, 8.59, 6.588], [9.533, 9.559, 12.545], [9.85, 0.458, 8.628], [9.68, 9.499, 10.932], [8.168, 10.219, 13.146], [1.945, 2.328, 12.447], [1.88, 7.164, 10.885], [3.967, 4.629, 5.321], [7.546, 1.38, 7.891], [0.984, 8.976, 9.193], [6.768, 10.336, 12.351], [3.644, 0.997, 6.803], [3.87, 9.921, 6.373], [9.304, 4.615, 6.364], [4.495, 3.147, 11.762], [1.226, 3.705, 5.612], [9.05, 5.807, 9.604], [8.848, 3.86, 11.774], [8.76, 9.914, 6.545], [3.258, 1.998, 5.556], [0.108, 10.197, 9.807], [5.682, 9.219, 12.815], [5.979, 2.185, 9.856], [8.982, 5.194, 12.75], [0.192, 0.168, 12.989], [2.073, 2.758, 8.48], [-0.622, 1.416, 21.337], [2.169, 8.547, 25.419], [2.154, 5.886, 23.033], [3.693, 3.647, 20.222], [0.416, 7.433, 25.704], [7.422, 5.526, 20.131], [8.916, 9.037, 21.87], [1.169, 1.888, 15.492], [0.413, 3.168, 19.718], [7.666, 7.274, 23.36], [2.152, 7.235, 21.452], [0.478, 5.907, 18.836], [3.294, 9.871, 18.27], [1.815, 4.628, 19.248], [2.556, 9.678, 22.145], [9.167, -0.48, 26.807], [7.416, 3.617, 27.233], [3.915, 3.617, 27.24], [8.76, 4.132, 22.01], [7.418, 0.811, 27.182], [0.419, 8.871, 27.231], [3.966, 1.736, 23.539], [2.186, 2.207, 21.771], [0.437, 7.212, 23.528], [9.166, 8.547, 25.418], [7.415, 8.869, 27.233], [3.916, 6.06, 27.183], [2.168, 4.767, 26.809], [9.164, 0.77, 25.222], [2.169, -0.484, 26.81], [0.414, 6.061, 27.176], [7.5, 1.92, 23.553], [0.413, 0.813, 27.179], [9.066, 0.568, 23.039], [9.329, 5.923, 23.06], [-0.724, 6.763, 21.257], [5.667, -0.482, 26.809], [2.169, 3.297, 25.418], [7.415, 2.182, 25.707], [7.428, 9.792, 23.912], [5.663, 3.298, 25.42], [2.168, 0.77, 25.227], [3.917, 8.868, 27.236], [0.334, 3.281, 21.88], [5.661, 6.021, 25.227], [3.933, 8.865, 19.812], [5.664, 8.549, 25.417], [0.304, 1.984, 23.58], [9.166, 6.019, 25.223], [7.415, 7.433, 25.707], [5.665, 4.766, 26.811], [9.131, 6.329, 19.246], [2.275, 0.785, 19.195], [3.92, 8.308, 21.682], [3.534, 4.221, 23.003], [0.584, 8.49, 21.807], [0.419, 3.619, 27.233], [2.168, 6.02, 25.225], [3.92, 0.811, 27.185], [5.795, 3.948, 21.928], [7.418, 6.058, 27.177], [0.415, 1.146, 19.559], [1.994, 0.762, 23.176], [9.168, 3.295, 25.418], [3.917, 7.43, 25.708], [0.418, 2.181, 25.706], [9.168, 4.767, 26.806], [9.423, 7.955, 12.942], [5.87, 0.789, 23.153], [1.627, 4.783, 21.259], [3.916, 2.18, 25.71], [5.665, 0.772, 25.225], [7.254, 2.598, 19.933], [1.632, 8.881, 17.692], [8.364, 6.437, 15.253], [4.268, 8.317, 17.083], [6.222, 7.9, 21.212], [4.101, 3.083, 21.772], [3.01, 6.207, 15.739], [7.212, 0.117, 21.652], [3.53, 3.166, 15.073], [7.298, 4.056, 20.981], [7.199, 8.801, 22.331], [2.274, 3.377, 17.598], [0.037, 9.16, 18.306], [0.025, 4.754, 15.698], [5.524, 5.877, 16.693], [5.358, 0.58, 18.705], [3.474, 0.876, 16.688], [3.73, 7.113, 23.446], [7.995, 3.674, 15.322], [0.329, 9.983, 23.199], [0.376, 4.679, 23.39], [0.383, 9.479, 20.082], [4.036, 6.58, 17.0], [5.412, 3.166, 17.804], [5.281, 9.393, 22.814], [4.95, 1.58, 21.365], [8.866, 4.978, 15.946], [9.2, 8.064, 18.339], [3.365, 5.898, 18.505], [8.575, 5.087, 17.732], [-0.462, 0.326, 18.013], [2.614, 2.335, 16.196], [6.368, 1.948, 18.441]]}, "run_times": ["melt and quench of 2 cells with the learned potential PET-MAD, 64 runs (177 atoms): 2,318 to 9,558 s each on 4 vCPUs (AMD EPYC, Intel Xeon).", "r²SCAN relaxation, 124 runs (177 atoms): 171 to 2,116 s each on 16 vCPUs (AMD EPYC, Intel Xeon).", "HSE06 single point, 3 runs (177 atoms): 938 to 993 s each on 16 vCPUs (AMD EPYC)."]}